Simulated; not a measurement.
{"material": "amorphous Sb₅₄Ge₁₃Te₃₃", "family": "selector and phase-change alloys", "design": {"base": "Sb", "second": "Ge", "second_percent": 13, "third": "Te", "third_percent": 33, "fourth": null, "fourth_percent": 0}, "nominal_atomic_percent": {"Ge": 13.0, "Sb": 54.0, "Te": 33.0}, "method": "One cell of this glass, which learned potentials quenched from the melt and DFT then relaxed. One cell's values scatter about the glass's. The melts were cooled under a load, which was chosen to bring six trial glasses near their measured densities. So fast a quench leaves more disorder than a real glass has, and the composition may really crystallise or unmix. VASP then calculated the cells in r²SCAN+rVV10 at one k-point, without spin. A cell counts as relaxed if no force is over 0.15 eV/Å. A learned potential proposes how the ions follow a strain or a field, and directions in which it slides are pinned. That can leave one cell's modulus a fifth too high. The moduli are Voigt's averages, an upper bound. Neighbours are counted within 0.4 Å of the sum of their covalent radii but not across four-membered rings, and their means are over the atoms. The mean bond length averages each kind of bond's median. The formation energy is from the elements' crystals and molecules, whose runs had their own cutoff and k-meshes, with no correction. The electrons' responses are plain r²SCAN's. The spectrum is of independent electrons on a finer mesh, with the empty bands raised by HSE06's shift. Tauc's line is fitted where α is 100,000 to 400,000 per cm. The index is at 1550 nm, from that spectrum alone. The index leaves out the defects' absorption, below the Tauc gap or under 0.25 eV in r²SCAN. A nearly gapless cell's index can be a fifth from the others'.", "check_against_measurements": {"summary": "Against measurements on chalcogenide films and glasses, this method's mean error, and its root-mean-square error in a change, were: density 3% low and 4% (32 cases, and 1 with no value); Young's modulus 14% low and 20% (32 cases); index 7% high and 11% (18 cases); dielectric constant κ 4% high and 24% (8 cases, and 2 with no value); Tauc gap 22% low and 29% (27 cases). Over amorphous materials of all sorts, they were 1% high and 2% for 50 bond lengths, and 1% high and 13% for 53 coordination numbers. Between like materials the Tauc gap did no better than predicting no change. There were too few cases to judge dielectric constant κ. No formation energy or thermal conductivity was compared.", "properties": {"density": {"bar": "met", "least_change_taken_as_resolved": "10%"}, "Young's modulus": {"bar": "missed, with an error in a change of 20%, against a bar of 13% and 44% for predicting no change", "least_change_taken_as_resolved": "22%"}, "refractive index": {"bar": "missed, with an error in a change of 11%, against a bar of 3.5% and 22% for predicting no change", "least_change_taken_as_resolved": "13%"}, "mean bond length": {"bar": "missed, with an error in a change of 2.7% among films, against a bar of 2% and 22% for predicting no change", "least_change_taken_as_resolved": "4%"}, "mean coordination number": {"bar": "missed, with an error in a change of 13% (15% among films), against a bar of 10% and 69% for predicting no change", "least_change_taken_as_resolved": "17%"}}, "failed": {"Tauc gap, between like materials": "an error in a change of 29%, against a bar of 9% and 24% for predicting no change"}}, "atoms_in_the_cell": {"Ge": 13, "Sb": 54, "Te": 33}, "density_g_per_cm3": 6.014, "youngs_modulus_gpa": 32.408, "mean_coordination": 2.96, "mean_bond_length_angstrom": 2.847, "formation_energy_ev_per_atom": 0.072, "bulk_modulus_gpa": 24.672, "shear_modulus_gpa": 12.649, "failures": [], "structure_from_the_learned_potential": {"cubic_cell_side_angstrom": 14.659, "positions_angstrom": {"Ge": [[12.322, 4.832, 1.341], [3.719, 4.722, 3.545], [12.844, 6.496, 14.273], [9.337, 12.179, 11.316], [5.447, 11.98, 8.964], [7.175, 11.152, 10.657], [1.644, 2.48, 5.668], [5.598, 7.539, 10.129], [10.034, 8.081, 1.283], [11.798, 5.696, 3.702], [11.329, 0.855, 0.547], [8.761, 0.064, 7.307], [3.81, 5.768, 1.319]], "Sb": [[10.965, 6.581, 12.408], [9.595, 3.263, 3.415], [2.897, 14.157, 8.004], [8.569, 8.601, 8.314], [10.456, 11.244, 8.477], [8.006, 1.786, 13.535], [7.397, 10.381, 3.012], [0.144, 3.222, 13.189], [13.835, 11.549, 6.019], [7.475, 13.475, 5.332], [4.546, 0.501, 0.59], [9.006, 6.086, 14.501], [11.171, 14.157, 8.323], [3.795, 5.794, 11.119], [11.728, 3.063, 7.499], [5.535, 3.685, 9.935], [7.648, 4.134, 11.882], [3.464, 6.137, 7.082], [7.558, 1.265, 3.331], [3.962, 12.003, 4.618], [7.885, 2.584, 7.585], [6.379, 2.811, 1.083], [9.757, 3.223, 10.088], [12.281, 7.288, 6.569], [12.56, 8.822, 0.899], [0.561, 6.08, 13.121], [5.781, 0.093, 12.65], [10.303, 3.284, 0.553], [4.902, 4.759, 13.792], [14.59, 3.431, 1.435], [1.553, 3.481, 9.852], [0.179, 10.882, 3.276], [9.605, 12.274, 3.687], [6.733, 7.862, 14.093], [12.599, 9.791, 9.881], [0.448, 0.305, 6.664], [5.865, 2.32, 5.519], [2.141, 9.678, 0.439], [1.614, 14.111, 10.67], [13.857, 5.021, 7.51], [2.998, 2.571, 13.713], [3.58, 1.765, 11.045], [7.78, 8.626, 11.166], [2.799, 12.599, 0.054], [7.634, 5.312, 2.634], [12.189, 1.969, 4.666], [1.89, 6.354, 4.672], [2.125, 9.882, 10.751], [1.683, 7.19, 9.339], [8.476, 10.011, 0.424], [9.619, 0.348, 10.965], [3.335, 3.332, 7.54], [5.886, 5.134, 5.015], [13.195, 12.239, 13.276]], "Te": [[6.726, 11.049, 6.723], [6.952, 6.138, 8.389], [13.779, 12.493, 10.314], [14.188, 1.585, 9.063], [7.009, 14.559, 9.298], [11.751, 13.956, 5.275], [9.558, 4.556, 6.32], [3.049, 9.38, 4.254], [3.032, 2.151, 3.459], [13.371, 7.925, 3.445], [7.168, 12.251, 13.119], [2.156, 11.61, 7.072], [0.613, 14.173, 13.91], [12.068, 0.377, 12.711], [12.569, 11.982, 1.813], [0.11, 9.738, 13.118], [10.969, 10.428, 5.81], [5.632, 12.378, 2.1], [14.454, 8.995, 7.321], [3.563, 12.362, 11.749], [9.507, 7.329, 3.74], [3.743, 8.789, 12.892], [5.214, 7.91, 1.923], [10.924, 7.22, 9.088], [10.848, 10.107, 12.326], [1.805, 13.25, 3.101], [1.325, 6.531, 1.259], [9.282, 14.02, 1.192], [14.568, 4.244, 4.704], [13.473, 0.775, 2.095], [13.89, 6.143, 10.368], [4.282, 9.332, 8.73], [11.635, 3.792, 12.205]]}}, "structure_relaxed_by_dft": {"cubic_cell_side_angstrom": 14.795, "positions_angstrom": {"Ge": [[12.497, 5.019, 1.359], [3.817, 4.804, 3.617], [12.963, 6.665, 14.365], [9.309, 12.36, 11.672], [5.511, 11.974, 8.97], [7.307, 11.262, 10.669], [1.779, 2.482, 5.656], [5.565, 7.617, 10.249], [10.114, 8.05, 1.295], [11.968, 5.898, 3.716], [11.547, 0.924, 0.459], [8.84, 14.69, 7.33], [3.826, 5.739, 1.291]], "Sb": [[11.025, 6.625, 12.549], [9.914, 3.36, 3.553], [3.029, 14.288, 7.908], [8.606, 8.501, 8.326], [10.368, 11.256, 8.544], [8.026, 1.757, 13.964], [7.457, 10.461, 2.852], [0.254, 3.51, 13.411], [13.628, 12.198, 6.018], [7.497, 13.459, 5.32], [4.388, 0.119, 0.434], [8.991, 6.085, 14.548], [11.176, 14.168, 8.664], [3.826, 5.827, 11.309], [11.799, 2.998, 7.609], [5.588, 3.765, 10.1], [7.647, 4.019, 12.19], [3.326, 6.146, 7.335], [7.809, 1.3, 3.456], [3.895, 12.103, 4.885], [7.998, 2.455, 7.583], [6.373, 2.724, 1.369], [9.681, 3.286, 10.244], [12.468, 7.223, 6.668], [12.623, 8.953, 0.914], [0.608, 6.434, 13.25], [5.932, 0.08, 12.812], [10.54, 3.405, 0.587], [4.878, 4.704, 13.838], [14.774, 3.613, 1.497], [1.421, 3.409, 9.849], [14.724, 11.391, 3.371], [9.62, 12.357, 3.566], [6.853, 8.008, 14.077], [12.515, 9.883, 9.991], [0.599, 0.226, 6.477], [5.978, 2.335, 5.522], [3.33, 9.618, 1.347], [1.597, 14.32, 10.537], [13.945, 4.92, 7.644], [2.994, 2.477, 13.786], [3.487, 1.73, 11.051], [7.849, 8.692, 11.146], [2.692, 12.7, 14.337], [7.683, 5.115, 2.529], [12.452, 2.041, 4.862], [1.935, 6.391, 4.808], [1.945, 10.035, 11.247], [1.433, 7.487, 9.308], [8.662, 10.06, 0.312], [9.585, 0.32, 11.042], [3.38, 3.265, 7.682], [6.115, 5.158, 4.966], [13.412, 12.353, 13.31]], "Te": [[6.705, 11.027, 6.668], [6.922, 6.007, 8.548], [13.908, 12.424, 10.271], [14.233, 1.436, 8.925], [7.002, 14.684, 9.294], [11.636, 14.202, 5.247], [9.607, 4.557, 6.348], [3.158, 9.44, 4.31], [3.171, 2.26, 3.424], [13.563, 8.144, 3.422], [7.037, 12.214, 13.269], [2.209, 11.672, 7.215], [0.593, 14.435, 13.783], [12.154, 0.519, 12.679], [12.748, 12.447, 1.698], [0.398, 10.118, 13.692], [11.229, 10.548, 5.913], [5.295, 12.02, 1.941], [14.556, 9.021, 7.448], [3.568, 12.511, 11.557], [9.661, 7.447, 3.795], [3.932, 8.95, 12.943], [5.551, 7.703, 1.9], [10.96, 7.117, 9.075], [10.934, 10.279, 12.44], [1.767, 13.599, 3.466], [1.575, 7.013, 1.352], [9.462, 14.195, 1.215], [14.752, 4.275, 4.879], [13.734, 0.991, 2.002], [14.012, 6.239, 10.625], [4.169, 9.364, 8.84], [11.676, 3.845, 12.332]]}}, "run_times": ["melt and quench on a learned NEP in LAMMPS, and an anneal on PET-MAD-S 1.6, 6 runs (100 atoms): 1,108 to 1,373 s each on 4 vCPUs (AMD EPYC).", "r²SCAN+rVV10 relaxation in VASP, 6 runs (100 atoms): 585 to 1,771 s each on 16 vCPUs (AMD EPYC, Intel Xeon).", "r²SCAN response to a field in VASP, with no result, 3 runs: 101 to 12,417 s each on 16 vCPUs (AMD EPYC).", "r²SCAN+rVV10 elastic constants in VASP, 6 runs (100 atoms): 897 to 1,426 s each on 16 vCPUs (AMD EPYC, Intel Xeon).", "HSE06 levels in VASP, 4 runs (100 atoms): 139 to 210 s each on 16 vCPUs (AMD EPYC, Intel Xeon).", "r²SCAN optical spectrum in VASP, 4 runs (100 atoms): 481 to 560 s each on 16 vCPUs (AMD EPYC).", "r²SCAN response to a field in VASP (100 atoms): 4,461 s on 16 vCPUs (Intel Xeon).", "r²SCAN+rVV10 force constants in VASP (100 atoms): 758 s on 16 vCPUs (AMD EPYC)."]}